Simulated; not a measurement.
{"formula": "Eu2SeBr2", "space_group": "P-3m1", "property": "Mössbauer parameters", "of": {"nucleus": "151Eu"}, "method": {"name": "r²SCAN+rVV10", "program": "dft", "known_error": "In our tests its isomer shifts missed 26 measured ones by 1.3 mm/s on average, of a range of 14."}, "notes": ["The parameters are for atoms at rest. Velocities are for the γ ray of 21.54 keV. The coupling is eQVzz, for the ground level's tabulated quadrupole moment Q of +903 mb (Stone, IAEA, INDC(NDS)-0833, 2021).", "The isomer shift is against EuF₃, from the density at the nucleus by a straight line that is fitted to the measured shifts of 26 sites. It spreads the shifts of Eu(II) about half as widely again as they are measured. For Eu(III) it has held only in oxides and a fluoride. Beside Cl and Br, r²SCAN left that ion partly divalent, and its shift 4 mm/s too low. We haven't compared this nucleus's calculated couplings with measured ones.", "Spin–orbit coupling is left out, which can move the gradients at and beside Eu. In our tests it moved some heavy elements' by next to nothing, and Bi's in Bi₂Se₃ by over half.", "The gradients are those of the magnetic state, whose order, uneven filling of the orbitals or slight distortion can give a site a gradient or an asymmetry that the structure's symmetry forbids.", "The remaining notes are on the crystal's structure and ground state.", "r²SCAN can make the volume of a compound of divalent Eu 5% too small.", "r²SCAN puts europium's filled 4f states too high, so the real gap may be much wider than r²SCAN's.", "r²SCAN+rVV10 can choose the wrong magnetic order, or give one to a crystal that really has none."], "caution": "The crystal's structure or ground state is in some doubt; see the notes after the results.", "values": {"sites": {"Eu": {"isomer_shift_mm_per_s": -12.5, "quadrupole_coupling_mm_per_s": 2.92, "Vzz_1e21_V_per_m2": 2.32, "asymmetry": 0, "Vzz_axis": "along c"}}}, "structure": {"cell": {"a": 4.375, "c": 9.696}, "sites": [["Eu", "2d", "1/3", "2/3", 0.1802], ["Se", "1a", 0, 0, 0], ["Br", "2d", "1/3", "2/3", 0.6536]], "relaxed_in": "r²SCAN+rVV10", "starting_structure": "a calculated one, made by putting other elements into a structure from the Materials Project or the Crystallography Open Database and relaxing it with the learned potential PET-OMat"}, "ground_state": {"method": "r²SCAN+rVV10", "program": "dft", "energy_above_hull_meV_per_atom": 44, "magnetic_order": "ferromagnetic", "kind_of_order_is_decided_in_this_method": false}, "notes_on_the_results": {"notes": ["No hyperfine field is given, since in our tests at Eu and Gd its contact part was 3 to 8 times the whole measured field.", "The remaining notes are on the crystal's structure and ground state.", "The crystal's relaxation moved far from the starting structure.", "The magnetic order is undecided, since the lowest states are too close to rank with confidence.", "The gap depends on the order: in r²SCAN+rVV10 and on the same k-points, another state, with opposed spins and no net moment, has a gap that is 0.07 eV wider."]}, "run_times": {"this_property": ["r²SCAN+rVV10 single point with electric field gradients (5 atoms, 300 k-points, spin-polarised): 41 s on 4 vCPUs (Intel Xeon)."]}}